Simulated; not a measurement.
{"material": "HfC on GaN(10-10)", "family": "contacts to nitride semiconductors", "design": {"semiconductor": "GaN", "face": "(10-10)", "contact": "HfC"}, "name": "HfC on GaN(10-10)", "semiconductor": "GaN", "semiconductor_face": "(10-10)", "contact": "HfC", "contact_structure": "rock salt", "contact_space_group": "Fm-3m", "spin": "none, so any magnetic order is left out", "terminating_element": null, "segregated_element": null, "method": "Periodic cells of alternating semiconductor and contact, each with two interfaces and its own orientation of the contact, which takes the strain. The learned potential PET-MAD chose each cell's endings and arrangement. Our DFT code then relaxed all but the semiconductor's middle in r²SCAN (PAW, 480 eV). A barrier joins r²SCAN's Fermi level to the bulk's HSE06 band edges through the electrostatic potential in that middle, with spin–orbit coupling in the valence edge. It and the interface energy are means of the cell's two interfaces. The interface energy is against the bulk semiconductor and the strained contact, whose strain energy is the learned potential's, at the chemical potentials given, which are in the middle of any range that is left free, and against the pure element for any added atoms. That with no reservoir has each cell at the potentials that favour it least, of those that the two crystals allow. A relaxation has settled once its forces are under 0.12 eV/Å and the next step promises under 0.03 eV, or once they are under 0.35 eV/Å and two steps have gained under 0.03 eV.", "check_against_measurements": {"summary": "This method failed its comparison with measurements on such contacts. Against published electron barriers of 13 contacts on GaN and AlN, it was 1.16 eV off (root mean square), though studies of n-type and p-type layers differ by more than that among themselves. Within one study, the difference between two contacts was 1.00 eV off, which is worse than the 0.42 eV of predicting none. AlGaN₂, BN, most compounds and interface energies are unchecked. That comparison came before the search was made to favour stoichiometric faces, and a rerun of most of its cases was still worse than predicting none. The calculated gaps of GaN and AlN are 3.15 and 5.61 eV, against a measured 3.43 (Liu et al., MRS Proceedings) and 6.02 (Physical Review B 82, 075208, 2010). So these values are this method's, and aren't known to be a real contact's.", "properties": {}}, "notes": ["every interface is clean and at 0 K; the search lets the outer 3 to 4 Å of each crystal mix, which for a reactive metal can take up most or all of the contact, as that may be only 11 Å thick", "the search is short and can miss the lowest arrangement, and the barriers have no image lowering or band bending", "the k-mesh is shifted to leave out the zone's centre, so states at a band's very edge aren't sampled; a negative barrier means that the Fermi level lies in the band, and its size is rough", "VASP supplied the band edges' small steps from the k-mesh to the true extrema, and the spin–orbit shift", "in choosing the cells, any more or less N than a stoichiometric face has was priced at whichever end of the semiconductor's range of chemical potentials favours it least"], "caution": "Some of these results are doubtful; see the notes after them.", "electron_barrier_eV": 0.68, "hole_barrier_eV": 2.47, "hse06_band_gap_eV": 3.15, "interface_energy_J_per_m2": 1.49, "interface_energy_with_no_reservoir_J_per_m2": 2.43, "values_are": "means over the cells", "cells_without_a_result": 0, "barrier_standard_error_eV": 0.22, "barrier_standard_error_is": "from these cells' scatter", "chemical_potentials_against_the_elements_eV": {"Ga": -0.65, "N": -0.65, "Hf": -1.14, "C": -1.14}, "cells": [{"contact_face": "(311)", "contact_strains_percent": [-2.8, -4.5], "area_angstrom2": 66.2, "formula": "C32Ga56Hf39N58", "electron_barrier_eV": 0.47, "hole_barrier_eV": 2.69, "interface_energy_J_per_m2": 1.26, "rough_electron_barriers_at_the_semiconductors_upper_and_lower_faces_from_the_field_in_its_middle_eV": [0.36, 0.58], "k_mesh": [4, 4, 1], "largest_force_eV_per_angstrom": 0.084, "relaxation_settled": true, "thickest_mixed_layer_angstrom": 0.5, "contact_atoms": 71, "contact_atoms_over_3.6_angstrom_from_the_semiconductors": 40, "structure_from_the_learned_potential": {"lattice_angstrom": [[6.377, 0.0, 0.0], [0.0, 10.388, 0.0], [0.009, -1.982, 33.489]], "species": ["Hf", "Hf", "Hf", "Hf", "C", "C", "C", "C", "Hf", "Hf", "Hf", "Hf", "C", "C", "C", "C", "Hf", "Hf", "Hf", "Hf", "N", "N", "Ga", "Ga", "Hf", "N", "N", "Ga", "Ga", "N", "N", "Ga", "Ga", "Ga", "N", "N", "N", "N", "Ga", "Ga", "Ga", "Ga", "N", "Ga", "N", "Ga", "N", "Ga", "N", "Ga", "N", "Ga", "N", "Ga", "N", "Ga", "N", "Ga", "N", "Ga", "N", "Ga", "N", "Ga", "N", "Ga", "N", "Ga", "N", "Ga", "N", "Ga", "N", "Ga", "N", "Ga", "N", "Ga", "N", "Ga", "N", "Ga", "N", "Ga", "N", "Ga", "N", "Ga", "N", "Ga", "N", "Ga", "N", "Ga", "N", "Ga", "N", "Ga", "N", "Ga", "N", "Ga", "N", "Ga", "N", "Ga", "Ga", "N", "N", "Ga", "Ga", "N", "N", "Ga", "Ga", "N", "N", "N", "N", "Ga", "Ga", "N", "N", "Ga", "Ga", "Ga", "Ga", "N", "N", "N", "N", "N", "N", "Hf", "Hf", "Ga", "Ga", "C", "C", "Hf", "Hf", "Hf", "Hf", "C", "C", "Hf", "Hf", "C", "C", "Hf", "Hf", "C", "C", "Hf", "Hf", "Hf", "Hf", "C", "C", "C", "C", "Hf", "Hf", "Hf", "Hf", "C", "C", "C", "C", "Hf", "Hf", "Hf", "Hf", "C", "C", "C", "C", "Hf", "Hf", "Hf", "Hf", "C", "C", "C", "C"], "cartesian_positions_angstrom": [[0.0, 4.007, -12.95], [3.183, 4.007, -12.95], [1.592, 9.202, -12.928], [4.78, 9.193, -12.912], [4.78, 5.424, -12.164], [1.591, 5.424, -12.13], [6.368, 0.212, -12.125], [3.193, 0.212, -12.126], [4.782, 1.675, -11.582], [1.594, 1.688, -11.575], [0.023, 6.879, -11.512], [3.161, 6.878, -11.511], [0.024, 3.069, -10.77], [3.16, 3.069, -10.769], [1.592, 8.31, -10.718], [4.78, 8.276, -10.648], [4.782, 4.458, -10.252], [1.593, 4.552, -10.171], [3.148, 9.646, -10.133], [0.036, 9.646, -10.133], [3.279, 5.745, -9.295], [6.282, 5.743, -9.293], [6.332, 1.943, -9.068], [3.234, 1.944, -9.068], [4.781, 7.198, -8.782], [6.28, 8.411, -7.489], [3.282, 8.41, -7.489], [3.152, 5.105, -7.396], [0.036, 5.105, -7.394], [0.006, 3.143, -7.416], [3.184, 3.143, -7.416], [3.197, 10.384, -7.329], [6.37, 10.385, -7.329], [1.593, 7.787, -6.634], [4.781, 5.873, -6.55], [1.594, 5.807, -6.504], [1.594, 0.586, -6.388], [4.782, 0.611, -6.379], [1.595, 2.536, -6.42], [4.783, 2.558, -6.429], [4.781, 7.905, -6.269], [4.783, 0.035, -4.541], [4.782, 8.47, -4.515], [4.783, 5.198, -4.604], [4.782, 3.249, -4.626], [1.595, -0.048, -4.566], [1.594, 8.381, -4.697], [1.594, 5.206, -4.608], [1.594, 3.245, -4.622], [3.188, 7.792, -3.682], [3.188, 5.836, -3.682], [3.188, 2.599, -3.682], [3.188, 0.642, -3.682], [6.377, 7.792, -3.682], [6.377, 5.836, -3.682], [6.377, 2.599, -3.682], [6.377, 0.642, -3.682], [6.377, 0.002, -1.841], [6.377, 8.433, -1.841], [6.377, 5.196, -1.841], [6.377, 3.239, -1.841], [3.188, 0.002, -1.841], [3.188, 8.433, -1.841], [3.188, 5.196, -1.841], [3.188, 3.239, -1.841], [4.783, 7.792, -0.92], [4.783, 5.836, -0.92], [4.783, 2.599, -0.92], [4.783, 0.642, -0.92], [1.594, 7.792, -0.92], [1.594, 5.836, -0.92], [1.594, 2.599, -0.92], [1.594, 0.642, -0.92], [1.594, 0.002, 0.92], [1.594, 8.433, 0.92], [1.594, 5.196, 0.92], [1.594, 3.239, 0.92], [4.783, 0.002, 0.92], [4.783, 8.433, 0.92], [4.783, 5.196, 0.92], [4.783, 3.239, 0.92], [6.377, 7.792, 1.841], [6.377, 5.836, 1.841], [6.377, 2.599, 1.841], [6.377, 0.642, 1.841], [3.188, 7.792, 1.841], [3.188, 5.836, 1.841], [3.188, 2.599, 1.841], [3.188, 0.642, 1.841], [3.188, 0.002, 3.682], [3.188, 8.433, 3.682], [3.188, 5.196, 3.682], [3.188, 3.239, 3.682], [6.377, 0.002, 3.682], [6.377, 8.433, 3.682], [6.377, 5.196, 3.682], [6.377, 3.239, 3.682], [1.595, 7.804, 4.611], [1.594, 5.851, 4.597], [1.595, 2.588, 4.553], [1.594, 0.631, 4.631], [4.783, 7.804, 4.611], [4.782, 5.851, 4.597], [4.783, 2.588, 4.553], [4.782, 0.631, 4.631], [4.783, 5.193, 6.393], [1.595, 5.193, 6.393], [1.595, 3.233, 6.376], [4.783, 3.233, 6.376], [1.595, 10.382, 6.457], [4.783, 10.382, 6.457], [1.595, 8.439, 6.519], [4.783, 8.439, 6.519], [3.189, 2.577, 7.256], [6.378, 2.577, 7.256], [6.377, 5.889, 7.317], [3.188, 5.889, 7.317], [0.0, 0.61, 7.426], [3.189, 0.61, 7.426], [3.189, 7.827, 7.439], [6.378, 7.827, 7.439], [3.189, 3.296, 8.995], [6.378, 3.296, 8.995], [6.378, 5.21, 9.053], [3.189, 5.21, 9.053], [0.002, 10.399, 9.255], [3.19, 10.399, 9.255], [3.188, 8.396, 9.441], [0.0, 8.396, 9.441], [1.594, 5.614, 10.194], [4.783, 5.614, 10.194], [4.782, 0.773, 10.297], [1.594, 0.773, 10.297], [4.785, 3.02, 10.348], [1.596, 3.02, 10.348], [1.594, 7.698, 10.43], [4.782, 7.698, 10.43], [0.002, 3.038, 11.942], [3.19, 3.038, 11.942], [3.191, 0.86, 11.994], [0.003, 0.86, 11.994], [3.191, 5.569, 12.061], [0.002, 5.569, 12.061], [1.598, 7.202, 12.534], [4.786, 7.202, 12.534], [0.007, 8.545, 13.43], [3.195, 8.545, 13.43], [1.596, 10.4, 13.452], [4.784, 10.4, 13.452], [4.786, 3.267, 13.576], [1.598, 3.267, 13.576], [3.192, 4.774, 14.158], [0.003, 4.774, 14.158], [1.598, 6.181, 14.884], [4.787, 6.181, 14.884], [3.192, 0.947, 15.072], [0.002, 0.947, 15.072], [3.193, 7.713, 15.464], [0.004, 7.713, 15.464], [4.785, 2.356, 15.616], [1.597, 2.356, 15.615], [1.598, 8.98, 16.44], [4.786, 8.979, 16.443], [3.193, 3.841, 16.33], [0.004, 3.841, 16.33], [4.787, 5.284, 16.988], [1.598, 5.283, 16.989], [0.004, 0.046, 17.038], [3.193, 0.046, 17.038], [3.194, 6.663, 17.754], [0.004, 6.663, 17.754], [4.788, 1.499, 17.782], [1.599, 1.498, 17.781], [0.006, 2.927, 18.455], [3.192, 2.927, 18.456], [1.599, 8.108, 18.44], [4.788, 8.105, 18.447], [4.788, 4.36, 19.157], [1.6, 4.361, 19.15], [0.005, 9.535, 19.18], [3.196, 9.535, 19.18], [1.6, 0.576, 19.894], [4.789, 0.577, 19.894], [3.194, 5.773, 19.894], [0.007, 5.773, 19.894]]}, "structure_relaxed_in_r2scan": {"lattice_angstrom": [[6.377, 0.0, 0.0], [0.0, 10.388, 0.0], [0.002, -2.155, 33.564]], "species": ["Hf", "Hf", "Hf", "Hf", "C", "C", "C", "C", "Hf", "Hf", "Hf", "Hf", "C", "C", "C", "C", "Hf", "Hf", "Hf", "Hf", "N", "N", "Ga", "Ga", "Hf", "N", "N", "Ga", "Ga", "N", "N", "Ga", "Ga", "Ga", "N", "N", "N", "N", "Ga", "Ga", "Ga", "Ga", "N", "Ga", "N", "Ga", "N", "Ga", "N", "Ga", "N", "Ga", "N", "Ga", "N", "Ga", "N", "Ga", "N", "Ga", "N", "Ga", "N", "Ga", "N", "Ga", "N", "Ga", "N", "Ga", "N", "Ga", "N", "Ga", "N", "Ga", "N", "Ga", "N", "Ga", "N", "Ga", "N", "Ga", "N", "Ga", "N", "Ga", "N", "Ga", "N", "Ga", "N", "Ga", "N", "Ga", "N", "Ga", "N", "Ga", "N", "Ga", "N", "Ga", "N", "Ga", "Ga", "N", "N", "Ga", "Ga", "N", "N", "Ga", "Ga", "N", "N", "N", "N", "Ga", "Ga", "N", "N", "Ga", "Ga", "Ga", "Ga", "N", "N", "N", "N", "N", "N", "Hf", "Hf", "Ga", "Ga", "C", "C", "Hf", "Hf", "Hf", "Hf", "C", "C", "Hf", "Hf", "C", "C", "Hf", "Hf", "C", "C", "Hf", "Hf", "Hf", "Hf", "C", "C", "C", "C", "Hf", "Hf", "Hf", "Hf", "C", "C", "C", "C", "Hf", "Hf", "Hf", "Hf", "C", "C", "C", "C", "Hf", "Hf", "Hf", "Hf", "C", "C", "C", "C"], "cartesian_positions_angstrom": [[0.001, 4.128, -12.997], [3.186, 4.128, -12.997], [1.594, 9.331, -12.988], [4.782, 9.331, -12.978], [4.782, 5.539, -12.198], [1.594, 5.546, -12.149], [6.373, 0.341, -12.221], [3.191, 0.341, -12.221], [4.782, 1.788, -11.618], [1.594, 1.803, -11.614], [0.022, 7.012, -11.592], [3.165, 7.012, -11.592], [0.022, 3.199, -10.804], [3.165, 3.199, -10.804], [1.594, 8.441, -10.797], [4.782, 8.392, -10.662], [4.782, 4.582, -10.29], [1.594, 4.666, -10.2], [3.152, 9.788, -10.204], [0.036, 9.789, -10.205], [3.291, 5.824, -9.278], [6.273, 5.824, -9.278], [6.36, 1.975, -9.102], [3.204, 1.975, -9.102], [4.782, 7.29, -8.809], [6.269, 8.378, -7.412], [3.296, 8.378, -7.412], [3.162, 5.129, -7.412], [0.026, 5.129, -7.412], [0.005, 3.159, -7.428], [3.183, 3.159, -7.428], [3.192, 10.37, -7.387], [6.372, 10.369, -7.387], [1.594, 7.779, -6.624], [4.782, 5.836, -6.499], [1.594, 5.799, -6.49], [1.594, 0.594, -6.396], [4.782, 0.62, -6.395], [1.594, 2.538, -6.447], [4.782, 2.558, -6.456], [4.782, 7.867, -6.246], [4.783, 0.04, -4.577], [4.783, 8.472, -4.49], [4.783, 5.185, -4.616], [4.783, 3.238, -4.616], [1.594, -0.039, -4.597], [1.594, 8.387, -4.662], [1.594, 5.202, -4.624], [1.594, 3.242, -4.614], [3.188, 7.792, -3.682], [3.188, 5.836, -3.682], [3.188, 2.599, -3.682], [3.188, 0.642, -3.682], [6.377, 7.792, -3.682], [6.377, 5.836, -3.682], [6.377, 2.599, -3.682], [6.377, 0.642, -3.682], [6.377, 0.002, -1.841], [6.377, 8.433, -1.841], [6.377, 5.196, -1.841], [6.377, 3.239, -1.841], [3.188, 0.002, -1.841], [3.188, 8.433, -1.841], [3.188, 5.196, -1.841], [3.188, 3.239, -1.841], [4.783, 7.792, -0.92], [4.783, 5.836, -0.92], [4.783, 2.599, -0.92], [4.783, 0.642, -0.92], [1.594, 7.792, -0.92], [1.594, 5.836, -0.92], [1.594, 2.599, -0.92], [1.594, 0.642, -0.92], [1.594, 0.002, 0.92], [1.594, 8.433, 0.92], [1.594, 5.196, 0.92], [1.594, 3.239, 0.92], [4.783, 0.002, 0.92], [4.783, 8.433, 0.92], [4.783, 5.196, 0.92], [4.783, 3.239, 0.92], [6.377, 7.792, 1.841], [6.377, 5.836, 1.841], [6.377, 2.599, 1.841], [6.377, 0.642, 1.841], [3.188, 7.792, 1.841], [3.188, 5.836, 1.841], [3.188, 2.599, 1.841], [3.188, 0.642, 1.841], [3.188, 0.002, 3.682], [3.188, 8.433, 3.682], [3.188, 5.196, 3.682], [3.188, 3.239, 3.682], [6.377, 0.002, 3.682], [6.377, 8.433, 3.682], [6.377, 5.196, 3.682], [6.377, 3.239, 3.682], [1.594, 7.806, 4.63], [1.594, 5.853, 4.582], [1.594, 2.59, 4.568], [1.594, 0.632, 4.616], [4.783, 7.806, 4.63], [4.783, 5.852, 4.582], [4.783, 2.59, 4.568], [4.783, 0.633, 4.616], [4.783, 5.202, 6.403], [1.595, 5.202, 6.403], [1.595, 3.245, 6.364], [4.783, 3.245, 6.364], [1.595, 10.393, 6.472], [4.783, 10.393, 6.471], [1.595, 8.448, 6.503], [4.783, 8.448, 6.503], [3.189, 2.589, 7.276], [6.377, 2.589, 7.276], [6.377, 5.899, 7.296], [3.189, 5.899, 7.296], [0.0, 0.624, 7.408], [3.189, 0.624, 7.408], [3.189, 7.84, 7.458], [6.377, 7.84, 7.458], [3.189, 3.31, 8.984], [6.378, 3.31, 8.984], [6.378, 5.208, 9.061], [3.189, 5.208, 9.061], [0.001, 10.423, 9.282], [3.189, 10.423, 9.282], [3.19, 8.41, 9.406], [0.0, 8.41, 9.406], [1.595, 5.657, 10.162], [4.784, 5.658, 10.16], [4.784, 0.785, 10.265], [1.595, 0.782, 10.262], [4.784, 2.995, 10.379], [1.595, 2.994, 10.381], [1.595, 7.699, 10.423], [4.784, 7.698, 10.423], [0.001, 3.057, 11.919], [3.19, 3.057, 11.919], [3.191, 0.86, 12.055], [0.0, 0.86, 12.055], [3.189, 5.561, 12.082], [0.002, 5.561, 12.082], [1.596, 7.168, 12.58], [4.784, 7.165, 12.582], [0.003, 8.517, 13.443], [3.189, 8.517, 13.443], [1.596, 10.36, 13.486], [4.784, 10.374, 13.464], [4.784, 3.273, 13.565], [1.596, 3.276, 13.566], [3.19, 4.75, 14.211], [0.002, 4.75, 14.211], [1.596, 6.153, 14.897], [4.784, 6.154, 14.891], [3.189, 0.945, 15.084], [0.003, 0.945, 15.084], [3.19, 7.685, 15.485], [0.002, 7.685, 15.485], [4.784, 2.347, 15.651], [1.596, 2.35, 15.649], [1.596, 8.961, 16.445], [4.784, 8.958, 16.455], [3.191, 3.824, 16.338], [0.001, 3.824, 16.338], [4.784, 5.264, 17.012], [1.596, 5.26, 17.014], [0.001, 0.037, 17.042], [3.191, 0.037, 17.042], [3.19, 6.643, 17.78], [0.002, 6.643, 17.78], [4.784, 1.467, 17.811], [1.596, 1.465, 17.812], [0.004, 2.901, 18.489], [3.189, 2.901, 18.489], [1.596, 8.074, 18.446], [4.784, 8.072, 18.456], [4.784, 4.324, 19.167], [1.596, 4.328, 19.157], [0.001, 9.492, 19.209], [3.192, 9.492, 19.209], [1.596, 0.537, 19.91], [4.784, 0.536, 19.913], [3.192, 5.729, 19.912], [-0.0, 5.729, 19.912]]}}, {"contact_face": "(100)", "contact_strains_percent": [5.5, -2.8], "area_angstrom2": 66.2, "formula": "C32Ga63Hf37N64", "electron_barrier_eV": 0.9, "hole_barrier_eV": 2.26, "interface_energy_J_per_m2": 1.71, "k_mesh": [4, 4, 1], "largest_force_eV_per_angstrom": 0.083, "relaxation_settled": true, "thickest_mixed_layer_angstrom": 0.4, "contact_atoms": 69, "contact_atoms_over_3.6_angstrom_from_the_semiconductors": 42, "structure_from_the_learned_potential": {"lattice_angstrom": [[6.377, 0.0, 0.0], [0.0, 10.388, 0.0], [2.265, 2.309, 36.094]], "species": ["Hf", "Hf", "C", "C", "Hf", "Hf", "C", "C", "Hf", "C", "C", "Hf", "Hf", "Hf", "N", "N", "Hf", "Hf", "C", "C", "C", "Hf", "Hf", "Ga", "Ga", "N", "Ga", "Ga", "N", "N", "N", "Ga", "Ga", "N", "N", "Ga", "Ga", "Ga", "Ga", "N", "N", "N", "N", "Ga", "Ga", "N", "N", "Ga", "N", "N", "Ga", "Ga", "Ga", "Ga", "N", "Ga", "N", "Ga", "N", "Ga", "N", "Ga", "N", "Ga", "N", "Ga", "N", "Ga", "N", "Ga", "N", "Ga", "N", "Ga", "N", "Ga", "N", "Ga", "N", "Ga", "N", "Ga", "N", "Ga", "N", "Ga", "N", "Ga", "N", "Ga", "N", "Ga", "N", "Ga", "N", "Ga", "N", "Ga", "N", "Ga", "N", "Ga", "N", "Ga", "N", "Ga", "N", "Ga", "N", "Ga", "N", "Ga", "N", "Ga", "N", "Ga", "N", "Ga", "Ga", "N", "N", "Ga", "Ga", "N", "N", "N", "Ga", "N", "Ga", "Ga", "N", "Ga", "N", "Ga", "N", "N", "Ga", "Ga", "N", "Ga", "N", "N", "Ga", "N", "Hf", "N", "Ga", "Ga", "N", "C", "Hf", "C", "C", "Hf", "C", "Hf", "Hf", "C", "Hf", "Hf", "Hf", "C", "C", "Hf", "Hf", "C", "Hf", "C", "Hf", "C", "C", "Hf", "C", "C", "C", "C", "C", "C", "Hf", "Hf", "Hf", "Hf", "Hf", "Hf", "C", "C", "C", "C", "C", "C", "Hf", "Hf", "Hf", "Hf", "Hf", "Hf"], "cartesian_positions_angstrom": [[1.593, 2.81, -14.659], [4.781, 2.825, -14.648], [-0.002, 1.082, -14.566], [3.182, 1.081, -14.565], [4.779, 6.272, -14.559], [1.592, 9.724, -14.56], [6.356, 4.529, -14.459], [3.198, 4.528, -14.46], [4.78, 9.7, -14.541], [3.189, 7.992, -14.348], [6.366, 7.99, -14.345], [1.59, 6.267, -14.382], [3.197, 1.142, -12.451], [6.37, 1.143, -12.451], [4.782, 2.712, -12.427], [1.593, 2.75, -12.426], [0.04, 4.263, -12.267], [3.142, 4.265, -12.27], [1.591, 9.907, -12.229], [4.779, 9.933, -12.23], [1.592, 6.069, -12.076], [0.053, 8.197, -12.087], [3.129, 8.194, -12.086], [4.782, 5.329, -10.159], [4.784, 10.188, -10.158], [4.784, 8.208, -10.165], [1.596, 10.247, -10.118], [1.59, 5.294, -10.069], [1.596, 8.309, -10.084], [6.364, 0.628, -9.317], [3.204, 0.626, -9.316], [3.363, 2.711, -9.303], [6.2, 2.713, -9.302], [3.194, 5.814, -9.098], [6.369, 5.815, -9.095], [0.004, 7.723, -9.082], [3.187, 7.722, -9.082], [6.375, 10.413, -7.387], [3.191, 10.412, -7.387], [6.373, 3.205, -7.383], [3.189, 3.205, -7.384], [6.371, 8.456, -7.33], [3.195, 8.456, -7.33], [3.191, 5.149, -7.289], [6.374, 5.149, -7.288], [1.594, 0.635, -6.477], [4.782, 0.639, -6.471], [1.594, 2.583, -6.464], [1.594, 5.831, -6.418], [4.782, 5.83, -6.411], [4.782, 2.586, -6.437], [1.595, 7.792, -6.41], [4.783, 7.79, -6.404], [4.783, 0.005, -4.598], [4.782, 8.44, -4.594], [4.783, 5.189, -4.572], [4.782, 3.234, -4.609], [1.594, 0.007, -4.601], [1.594, 8.44, -4.598], [1.595, 5.186, -4.577], [1.594, 3.229, -4.622], [3.188, 7.792, -3.682], [3.188, 5.836, -3.682], [3.188, 2.599, -3.682], [3.188, 0.642, -3.682], [6.377, 7.792, -3.682], [6.377, 5.836, -3.682], [6.377, 2.599, -3.682], [6.377, 0.642, -3.682], [6.377, 0.002, -1.841], [6.377, 8.433, -1.841], [6.377, 5.196, -1.841], [6.377, 3.239, -1.841], [3.188, 0.002, -1.841], [3.188, 8.433, -1.841], [3.188, 5.196, -1.841], [3.188, 3.239, -1.841], [4.783, 7.792, -0.92], [4.783, 5.836, -0.92], [4.783, 2.599, -0.92], [4.783, 0.642, -0.92], [1.594, 7.792, -0.92], [1.594, 5.836, -0.92], [1.594, 2.599, -0.92], [1.594, 0.642, -0.92], [1.594, 0.002, 0.92], [1.594, 8.433, 0.92], [1.594, 5.196, 0.92], [1.594, 3.239, 0.92], [4.783, 0.002, 0.92], [4.783, 8.433, 0.92], [4.783, 5.196, 0.92], [4.783, 3.239, 0.92], [6.377, 7.792, 1.841], [6.377, 5.836, 1.841], [6.377, 2.599, 1.841], [6.377, 0.642, 1.841], [3.188, 7.792, 1.841], [3.188, 5.836, 1.841], [3.188, 2.599, 1.841], [3.188, 0.642, 1.841], [3.188, 0.002, 3.682], [3.188, 8.433, 3.682], [3.188, 5.196, 3.682], [3.188, 3.239, 3.682], [6.377, 0.002, 3.682], [6.377, 8.433, 3.682], [6.377, 5.196, 3.682], [6.377, 3.239, 3.682], [1.599, 7.808, 4.61], [1.592, 5.853, 4.576], [1.596, 2.579, 4.553], [1.593, 0.625, 4.639], [4.786, 7.802, 4.607], [4.778, 5.846, 4.584], [4.784, 2.588, 4.567], [4.778, 0.632, 4.63], [1.584, 5.2, 6.374], [4.761, 5.201, 6.392], [1.604, 3.231, 6.372], [4.789, 3.233, 6.407], [4.762, 10.386, 6.479], [1.592, 10.387, 6.497], [4.808, 8.441, 6.489], [1.626, 8.443, 6.5], [6.359, 5.895, 7.264], [0.025, 2.545, 7.243], [3.163, 5.889, 7.286], [3.186, 2.538, 7.259], [0.034, 7.844, 7.406], [6.344, 0.603, 7.432], [3.231, 7.837, 7.419], [3.182, 0.593, 7.474], [6.379, 5.225, 9.015], [0.158, 3.304, 9.01], [3.181, 3.285, 9.012], [3.078, 5.195, 9.043], [6.32, 0.078, 9.345], [0.102, 8.423, 9.402], [3.141, 0.069, 9.427], [3.339, 8.408, 9.413], [4.704, 5.528, 10.027], [1.708, 2.75, 10.029], [1.505, 5.69, 10.061], [4.907, 3.018, 10.124], [1.485, 0.861, 10.139], [1.771, 7.575, 10.202], [4.973, 7.473, 10.243], [4.722, 0.918, 10.333], [2.264, 3.25, 12.139], [0.724, 5.16, 12.249], [5.448, 3.374, 12.251], [5.425, 7.002, 12.304], [3.916, 5.197, 12.313], [2.23, 7.006, 12.373], [0.738, 1.611, 12.376], [3.788, 1.547, 12.455], [2.277, 10.23, 12.517], [3.738, 8.571, 12.591], [0.686, 8.564, 12.62], [5.456, 3.383, 14.608], [0.682, 5.114, 14.541], [3.862, 5.118, 14.555], [2.255, 3.397, 14.646], [5.434, 6.831, 14.703], [0.657, 1.644, 14.615], [2.245, 6.807, 14.73], [3.866, 1.641, 14.639], [2.248, 10.332, 14.774], [3.856, 8.572, 14.718], [0.643, 8.573, 14.722], [5.441, 10.329, 14.828], [5.448, 3.382, 16.931], [5.446, 10.311, 17.003], [5.445, 6.839, 16.967], [2.258, 3.38, 16.917], [2.256, 10.307, 17.02], [2.255, 6.844, 16.974], [0.667, 1.674, 16.986], [0.667, 8.568, 17.019], [0.66, 5.102, 16.952], [3.852, 1.677, 16.986], [3.847, 8.569, 17.017], [3.86, 5.1, 16.952], [3.853, 1.639, 19.282], [3.853, 8.577, 19.34], [3.853, 5.119, 19.221], [0.664, 1.641, 19.284], [0.663, 8.58, 19.343], [0.666, 5.114, 19.221], [5.437, 10.305, 19.301], [5.439, 6.861, 19.255], [5.453, 3.374, 19.229], [2.271, 10.305, 19.299], [2.27, 6.86, 19.26], [2.257, 3.376, 19.23]]}, "structure_relaxed_in_r2scan": {"lattice_angstrom": [[6.377, 0.0, 0.0], [0.0, 10.388, 0.0], [2.322, 2.258, 36.141]], "species": ["Hf", "Hf", "C", "C", "Hf", "Hf", "C", "C", "Hf", "C", "C", "Hf", "Hf", "Hf", "N", "N", "Hf", "Hf", "C", "C", "C", "Hf", "Hf", "Ga", "Ga", "N", "Ga", "Ga", "N", "N", "N", "Ga", "Ga", "N", "N", "Ga", "Ga", "Ga", "Ga", "N", "N", "N", "N", "Ga", "Ga", "N", "N", "Ga", "N", "N", "Ga", "Ga", "Ga", "Ga", "N", "Ga", "N", "Ga", "N", "Ga", "N", "Ga", "N", "Ga", "N", "Ga", "N", "Ga", "N", "Ga", "N", "Ga", "N", "Ga", "N", "Ga", "N", "Ga", "N", "Ga", "N", "Ga", "N", "Ga", "N", "Ga", "N", "Ga", "N", "Ga", "N", "Ga", "N", "Ga", "N", "Ga", "N", "Ga", "N", "Ga", "N", "Ga", "N", "Ga", "N", "Ga", "N", "Ga", "N", "Ga", "N", "Ga", "N", "Ga", "N", "Ga", "N", "Ga", "Ga", "N", "N", "Ga", "Ga", "N", "N", "N", "Ga", "N", "Ga", "Ga", "N", "Ga", "N", "Ga", "N", "N", "Ga", "Ga", "N", "Ga", "N", "N", "Ga", "N", "Hf", "N", "Ga", "Ga", "N", "C", "Hf", "C", "C", "Hf", "C", "Hf", "Hf", "C", "Hf", "Hf", "Hf", "C", "C", "Hf", "Hf", "C", "Hf", "C", "Hf", "C", "C", "Hf", "C", "C", "C", "C", "C", "C", "Hf", "Hf", "Hf", "Hf", "Hf", "Hf", "C", "C", "C", "C", "C", "C", "Hf", "Hf", "Hf", "Hf", "Hf", "Hf"], "cartesian_positions_angstrom": [[1.595, 2.876, -14.651], [4.784, 2.889, -14.643], [-0.001, 1.147, -14.558], [3.191, 1.144, -14.559], [4.784, 6.349, -14.55], [1.597, 9.786, -14.546], [6.372, 4.581, -14.478], [3.196, 4.583, -14.479], [4.784, 9.764, -14.541], [3.191, 8.072, -14.38], [6.373, 8.069, -14.378], [1.595, 6.334, -14.4], [3.196, 1.211, -12.434], [6.371, 1.211, -12.434], [4.78, 2.797, -12.438], [1.595, 2.812, -12.418], [0.035, 4.348, -12.291], [3.155, 4.347, -12.292], [1.595, 9.93, -12.234], [4.783, 10.002, -12.229], [1.594, 6.188, -12.081], [0.047, 8.226, -12.099], [3.14, 8.219, -12.105], [4.781, 5.292, -10.151], [4.782, 10.202, -10.173], [4.783, 8.224, -10.158], [1.594, 10.247, -10.125], [1.594, 5.4, -10.121], [1.592, 8.325, -10.029], [6.363, 0.618, -9.288], [3.201, 0.62, -9.289], [3.376, 2.689, -9.325], [6.196, 2.688, -9.327], [3.2, 5.828, -9.101], [6.363, 5.826, -9.101], [-0.009, 7.737, -9.088], [3.194, 7.738, -9.09], [6.375, 10.408, -7.393], [3.19, 10.408, -7.393], [6.377, 3.206, -7.379], [3.188, 3.206, -7.379], [6.366, 8.452, -7.306], [3.198, 8.452, -7.307], [3.187, 5.151, -7.309], [6.377, 5.15, -7.309], [1.594, 0.634, -6.466], [4.782, 0.639, -6.46], [1.594, 2.583, -6.474], [1.594, 5.831, -6.413], [4.782, 5.827, -6.408], [4.783, 2.589, -6.452], [1.594, 7.791, -6.416], [4.782, 7.784, -6.402], [4.782, 0.004, -4.609], [4.782, 8.438, -4.579], [4.782, 5.186, -4.585], [4.782, 3.231, -4.603], [1.594, 0.005, -4.612], [1.594, 8.438, -4.587], [1.594, 5.184, -4.588], [1.594, 3.228, -4.611], [3.188, 7.792, -3.682], [3.188, 5.836, -3.682], [3.188, 2.599, -3.682], [3.188, 0.642, -3.682], [6.377, 7.792, -3.682], [6.377, 5.836, -3.682], [6.377, 2.599, -3.682], [6.377, 0.642, -3.682], [6.377, 0.002, -1.841], [6.377, 8.433, -1.841], [6.377, 5.196, -1.841], [6.377, 3.239, -1.841], [3.188, 0.002, -1.841], [3.188, 8.433, -1.841], [3.188, 5.196, -1.841], [3.188, 3.239, -1.841], [4.783, 7.792, -0.92], [4.783, 5.836, -0.92], [4.783, 2.599, -0.92], [4.783, 0.642, -0.92], [1.594, 7.792, -0.92], [1.594, 5.836, -0.92], [1.594, 2.599, -0.92], [1.594, 0.642, -0.92], [1.594, 0.002, 0.92], [1.594, 8.433, 0.92], [1.594, 5.196, 0.92], [1.594, 3.239, 0.92], [4.783, 0.002, 0.92], [4.783, 8.433, 0.92], [4.783, 5.196, 0.92], [4.783, 3.239, 0.92], [6.377, 7.792, 1.841], [6.377, 5.836, 1.841], [6.377, 2.599, 1.841], [6.377, 0.642, 1.841], [3.188, 7.792, 1.841], [3.188, 5.836, 1.841], [3.188, 2.599, 1.841], [3.188, 0.642, 1.841], [3.188, 0.002, 3.682], [3.188, 8.433, 3.682], [3.188, 5.196, 3.682], [3.188, 3.239, 3.682], [6.377, 0.002, 3.682], [6.377, 8.433, 3.682], [6.377, 5.196, 3.682], [6.377, 3.239, 3.682], [1.597, 7.806, 4.622], [1.59, 5.851, 4.565], [1.594, 2.58, 4.564], [1.59, 0.627, 4.622], [4.784, 7.801, 4.62], [4.777, 5.845, 4.574], [4.782, 2.587, 4.579], [4.775, 0.633, 4.616], [1.566, 5.202, 6.379], [4.743, 5.202, 6.397], [1.586, 3.235, 6.369], [4.775, 3.235, 6.403], [4.743, 10.383, 6.482], [1.569, 10.382, 6.496], [4.796, 8.437, 6.482], [1.61, 8.438, 6.488], [6.341, 5.886, 7.254], [0.009, 2.544, 7.263], [3.144, 5.883, 7.271], [3.168, 2.537, 7.269], [0.02, 7.84, 7.426], [6.327, 0.605, 7.405], [3.214, 7.834, 7.433], [3.153, 0.596, 7.442], [6.332, 5.213, 9.026], [0.118, 3.287, 9.023], [3.151, 3.28, 9.005], [3.034, 5.186, 9.049], [6.261, 0.071, 9.35], [0.078, 8.409, 9.373], [3.09, 0.056, 9.427], [3.312, 8.395, 9.376], [4.656, 5.515, 10.007], [1.693, 2.728, 10.04], [1.463, 5.688, 10.038], [4.869, 2.999, 10.15], [1.429, 0.829, 10.152], [1.756, 7.565, 10.219], [4.956, 7.46, 10.258], [4.661, 0.918, 10.228], [2.357, 3.271, 12.129], [0.814, 5.147, 12.255], [5.544, 3.353, 12.264], [5.496, 7.012, 12.308], [4.003, 5.211, 12.349], [2.304, 7.007, 12.38], [0.822, 1.612, 12.413], [3.901, 1.514, 12.494], [2.378, 10.25, 12.56], [3.826, 8.599, 12.623], [0.74, 8.615, 12.629], [5.52, 3.393, 14.656], [0.751, 5.122, 14.579], [3.93, 5.123, 14.586], [2.324, 3.407, 14.685], [5.509, 6.848, 14.731], [0.74, 1.67, 14.662], [2.312, 6.813, 14.742], [3.938, 1.661, 14.688], [2.319, 10.348, 14.801], [3.922, 8.572, 14.754], [0.723, 8.583, 14.74], [5.513, 10.34, 14.829], [5.519, 3.401, 16.964], [5.512, 10.325, 17.024], [5.508, 6.849, 16.992], [2.324, 3.399, 16.953], [2.322, 10.32, 17.05], [2.321, 6.851, 16.996], [0.732, 1.681, 17.021], [0.73, 8.584, 17.046], [0.729, 5.113, 16.991], [3.919, 1.68, 17.023], [3.912, 8.578, 17.044], [3.924, 5.121, 16.994], [3.919, 1.651, 19.326], [3.917, 8.594, 19.375], [3.916, 5.125, 19.268], [0.729, 1.66, 19.329], [0.727, 8.594, 19.39], [0.729, 5.125, 19.264], [5.502, 10.318, 19.334], [5.505, 6.872, 19.298], [5.51, 3.386, 19.278], [2.334, 10.317, 19.335], [2.329, 6.872, 19.299], [2.323, 3.384, 19.276]]}}], "notes_on_the_results": {"notes": ["in cells 1 and 2 one or more of the contact's atoms have at least four N neighbours, as in their nitride, which the mixed layer's thickness can miss; the barrier is that of this reacted interface", "the search could add or remove atoms at the chemical potentials given, as if from a reservoir, and the interface energy includes what that gained; had the two crystals been their only source, with pure elements left over, the same cells would give 2.43 J/m², or less if those elements reacted in turn"]}, "run_times": ["structure search with the learned potential PET-MAD, 2 runs (185 to 196 atoms): 821 to 1,028 s each on 16 vCPUs (AMD EPYC, Intel Xeon).", "r²SCAN relaxation in our DFT code, 2 runs (185 to 196 atoms): 304 to 630 s each on 16 vCPUs (AMD EPYC).", "r²SCAN single point in our DFT code (185 atoms): 1,297 s on 16 vCPUs (AMD EPYC).", "r²SCAN single point in our DFT code (196 atoms): 365 s on 16 vCPUs (AMD EPYC)."]}